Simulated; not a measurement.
{"formula": "AgGa6Al5", "space_group": "C2/m", "property": "orbital make-up of the electronic states", "method": {"name": "r²SCAN, with Löwdin's projections of the states", "program": "our DFT code", "known_error": "In our tests on 61 crystals, our DFT code and VASP agreed within 0.05 eV on a centre and 1 point on a share nine times in ten, but another choice of orbitals often changes a share by 10 to 60% of itself, and typically moves a centre by 0.1 eV, or by 0.3 for an early metal's d and 0.7 for a metal's p."}, "notes": ["Our DFT code projects the states on free atoms' orbitals, made orthogonal by Löwdin's method, and our own script averages over energy, so counts and shares are approximate.", "A shell's centre is the mean energy of the middle 80% of its filled states, over all its element's atoms, and its marks are the means around their 10% and 90% points. Its count includes its share of the bonds, so a formally empty shell has one too.", "Energies are from the Fermi level, and states are counted down to −12 eV, or −17 for Ga 4s, Ga 4p and Al 3p. A shell may have gaps between its marks, so its centre is a mean and needn't be a level. Weight in a distant band can pull a mark far out, and the centre too.", "Densities of states are of both spins, and are converged to about 5%, except beside narrow peaks and in dips. Those at the Fermi level are averaged over about 0.1 eV, so beside a steep edge they take in its tail.", "The rest of the states lies in shells that aren't named, such as most elements' outer s, or in no orbital, as between the atoms. Most metals' empty p shells aren't projected on, so their neighbours' counts and shares take in part of that weight."], "caution": "The crystal's structure or ground state is in some doubt; see the notes after the results.", "values": {"filled_shells": {"Ag 4d": {"electrons_per_atom": 9.7, "centre_eV": -5.6, "lower_mark_eV": -6.6, "upper_mark_eV": -4.1}, "Ga 4s": {"electrons_per_atom": 1.2, "centre_eV": -6.03, "lower_mark_eV": -10.1, "upper_mark_eV": -1.4}, "Ga 4p": {"electrons_per_atom": 2.1, "centre_eV": -4.02, "lower_mark_eV": -8.8, "upper_mark_eV": -0.8}, "Al 3p": {"electrons_per_atom": 1.9, "centre_eV": -4.71, "lower_mark_eV": -9.4, "upper_mark_eV": -1.0}}, "states_at_the_fermi_level_per_eV_per_atom": 0.32, "mean_states_per_eV_per_atom_in_ranges_from_the_fermi_level": {"−1.5 to 0 eV": 0.32, "−0.3 to 0 eV": 0.32, "0 to 0.3 eV": 0.34, "0 to 1.5 eV": 0.38}, "shares_at_the_fermi_level_percent": {"Ga 4p": 41, "Al 3p": 22, "Ga 4s": 14, "Ag 4d": 2, "the rest": 20}, "states_at_the_fermi_level_per_eV_per_atom_of_its_element": {"Ag 4d": 0.069, "Ga 4s": 0.092, "Ga 4p": 0.26, "Al 3p": 0.17}}, "structure": {"cell": {"a": 8.186, "b": 9.42, "c": 5.54, "beta": 102.98}, "sites": [["Ag", "2a", 0, 0, 0], ["Ga", "4i", 0.255, 0, 0.7488], ["Ga", "8j", 0.2474, 0.3321, 0.7469], ["Al", "2d", 0, 0.5, 0.5], ["Al", "4g", 0, 0.3299, 0], ["Al", "4h", 0, 0.1617, 0.5]], "relaxed_in": "r²SCAN", "starting_structure": "a calculated one from the Alexandria database"}, "ground_state": {"method": "r²SCAN", "program": "our DFT code", "energy_above_hull_meV_per_atom": 117, "magnetic_order": "none"}, "notes_on_the_results": {"notes": ["Within 1.5 eV of the Fermi level the density of states, per eV and atom and averaged over about 0.1 eV, is highest (0.46) at +1.40 eV. Within 1.5 eV of the Fermi level it is lowest (0.30) at −0.35 eV.", "The remaining notes are on the crystal's structure and ground state.", "Started from a learned potential's guess instead, DFT relaxes the crystal into another form, with space group C2/m and 16.71 Å³ per atom, which is 12 meV per atom lower, and which the energy above the hull doesn't count."]}, "run_times": {"this_property": ["Our DFT code, r²SCAN single point with density of states (12 atoms, 252 k-points, 1,452-point k-mesh for the density of states): 32 s on 16 vCPUs (AMD EPYC)."]}}